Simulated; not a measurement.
{"formula": "YAg6Si2", "space_group": "P4/mmm", "property": "plasma frequency and Fermi velocity", "method": {"name": "r²SCAN", "program": "The DFT code and BoltzTraP2 26.3.1", "known_error": "In our tests on 28 metals, its plasma frequencies missed the measured ones by 13% in the median and were mostly too high, most of all in the magnets Fe and FeSn, at 1.7 and 2.6 times the measured."}, "notes": ["BoltzTraP2 interpolated the bands from 312 irreducible k-points. The sums over the Fermi surface are at 300 K, without spin–orbit coupling. The plasma frequency is Drude's, unscreened. All electrons are taken to have one mean free path λ, which isn't calculated. Correlations that make electrons heavier are left out."], "structure": {"cell": {"a": 4.131, "c": 9.448}, "sites": [["Y", "1a", 0, 0, 0], ["Ag", "1b", 0, 0, 0.5], ["Ag", "1d", 0.5, 0.5, 0.5], ["Ag", "4i", 0, 0.5, 0.2811], ["Si", "2h", 0.5, 0.5, 0.1206]], "relaxed_in": "r²SCAN", "starting_structure": "a calculated one from the Alexandria database"}, "values": {"plasma_frequency_eV": 5.09, "rms_fermi_velocity_1e5_m_per_s": 7.46, "resistivity_times_mean_free_path_1e-16_ohm_m2": 15.0, "lowest_plasma_frequency_eV": 4.9, "highest_plasma_frequency_eV": 5.46, "resistivity_times_mean_free_path_along_best_axis_1e-16_ohm_m2": 13.3, "resistivity_times_mean_free_path_along_worst_axis_1e-16_ohm_m2": 15.9}, "ground_state": {"method": "r²SCAN", "program": "dft", "energy_above_hull_meV_per_atom": 30, "magnetic_order": "none"}, "notes_on_the_results": {"notes": ["The plasma frequency is 4.90 eV in the ab plane and 5.46 along c, with a root mean square of 5.09. On their own k-mesh, these sums have 0.32 states per eV and atom at the Fermi level.", "The resistivity times λ is 15.9 × 10⁻¹⁶ Ω m² in the ab plane and 13.3 along c, with a harmonic mean of 15.0."]}, "run_times": {"this_property": ["r²SCAN single point with band energies, 2 runs (9 atoms, 294 k-points): 15 s (bands at 56 k-points) and 20 s (bands at 126 k-points) on 4 vCPUs (AMD EPYC).", "r²SCAN single point with band energies, 3 runs (9 atoms, 294 k-points): from 10 s (bands at 312 k-points) to 16 s (bands at 320 k-points) on 16 vCPUs (AMD EPYC), summing to 40 s.", "BoltzTraP2, band interpolation and Boltzmann transport, 3 runs (9 atoms, 5 bands): from 8 s (126 irreducible k-points) to 9 s (56 irreducible k-points) on 4 vCPUs (AMD EPYC), summing to 25 s.", "Together these used 15 vCPU-minutes."]}}